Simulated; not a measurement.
{"formula": "V2WRu3", "space_group": "P4/mmm", "property": "optical response and colour of a metal", "method": {"name": "r²SCAN", "program": "dft", "known_error": "In our tests on 21 metals, its reflectance near 633 nm missed the measured one by 4 percentage points in the median, but by 19 to 28 in copper, TiN and AuAl₂, and in an earlier test by 38 in VN."}, "notes": ["The spectrum is that of independent particles, without local fields or spin–orbit coupling. The free electrons' damping isn't calculated, but taken as 0.1 eV. The transitions between bands are smeared by 0.1 eV, and their lifetimes, which would smooth peaks and dips, are left out.", "A reflectance is a flat surface's at normal incidence, and the colour is that of its mirror reflection in daylight. They and ε are means over polarisations. The film is free-standing and has that mean ε, and the sunlight is AM1.5G. The sphere is far smaller than the wavelength, and a value for a range is a mean over photon energy.", "These are the figures of the magnetic order that is given, and can change much with that order. The plasma energy and colour can be far off if the moments are false.", "The lowest plasmon is taken as the first energy at which ε₁ rises through zero with an ε₂ under 2, or under 5 if that zero is sharp. The strongest peak of energy loss can lie far higher. Over 8 eV ε₁ often grazes zero, so the plasmon can be many eV wide, and another zero could have counted. Its energy hasn't been tested against measurement."], "caution": "The crystal's structure or ground state is in some doubt; see the notes after the results.", "values": {"unscreened_plasma_energy_of_free_electrons_eV": 4.72, "least_unscreened_plasma_energy_over_polarisations_eV": 2.52, "polarisation_of_plasmon_and_onset": "across c", "lowest_plasmon_eV": 10.79, "interband_onset_eV": null, "reflectance_percent": {"450 nm": 62, "550 nm": 63, "633 nm": 63, "650 nm": 63}, "permittivity_at_633_nm": {"ε1": 8.9, "ε2": 43}, "interband_ε2": {"0.5 eV": 68, "0.75 eV": 55, "1 eV": 48, "1.25 eV": 52, "1.5 eV": 41, "2 eV": 43, "3 eV": 33, "5 eV": 14}, "colour_CIELAB": {"L*": 83, "a*": 0, "b*": 1, "C*": 1}, "sunlight_absorbed_by_an_opaque_piece_percent": 35, "daylight_through_a_10_nm_film_percent": 10, "width_of_hyperbolic_range_eV": 0.0, "absorption_of_a_small_sphere_in_water_um2_per_um3": {"400 to 700 nm": 7.0, "700 to 1350 nm": 2.9}, "mean_interband_ε2_from_800_to_2500_nm": 51}, "structure": {"cell": {"a": 2.891, "c": 9.925}, "sites": [["V", "2g", 0, 0, 0.3407], ["W", "1a", 0, 0, 0], ["Ru", "1d", 0.5, 0.5, 0.5], ["Ru", "2h", 0.5, 0.5, 0.1935]], "relaxed_in": "r²SCAN", "starting_structure": "a calculated one from the Alexandria database"}, "ground_state": {"method": "r²SCAN", "program": "dft", "energy_above_hull_meV_per_atom": 83, "magnetic_order": "antiferromagnetic", "kind_of_order_is_decided_in_this_method": false}, "notes_on_the_results": {"notes": ["The free electrons' plasma energy is 4.72 eV (5.5 across c and 2.5 along c). The plasmon is given for light polarised across c, where the crystal conducts best. That polarisation's ε₁ first rises through zero at 0.95 eV, but with an ε₂ of 47 that is too damped to count as a plasmon. The lowest zero that is sharp, or has little loss, is the plasmon at 10.79 eV.", "For light polarised across c, the ε₂ of the transitions between bands is already over 1 at 0.3 eV, the lowest energy that is looked at, so no onset is given. A clear window, in which it stays under 1 just above the plasmon, is looked for only where the plasmon lies under 5 eV.", "The absorption of a small sphere of it in water has no strong, clear peak between 0.5 and 5 eV, but rises to 31 μm² per μm³ by 5 eV. The sphere's plasmon needs ε₁ near −3.5 and a small ε₂.", "From 0.3 eV, the lowest energy that is looked at, to 0.94 eV, ε₁ is negative for one polarisation and positive for another, and that is the widest of several such stretches. But to count as hyperbolic it has to be larger in size than ε₂ in both, and no such range is 0.05 eV wide. Within that stretch it comes nearest at 0.40 eV, where ε is −146 + 124i across c and 48 + 92i along c.", "The remaining notes are on the crystal's structure and ground state.", "The magnetic order is undecided, since the lowest states are too close to rank with confidence. DFT often gives a metal weak moments that the real one lacks, so this one's may not be real."]}, "run_times": {"this_property": ["r²SCAN single point with independent-particle optics (6 atoms, 1,152 k-points, 103 bands, k·p interpolation between the k-points, spin-polarised): 3.4 min on 4 vCPUs (AMD EPYC)."]}}